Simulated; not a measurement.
{"formula": "NaIO3", "space_group": "Pnma", "property": "electronic permittivity and Born charges", "method": {"name": "HSE06 perturbation theory, with the ions held, on the structure from r²SCAN", "program": "dft", "known_error": "In our tests of HSE06 on 19 crystals without moments, the electronic permittivity was typically 2% from the measured one, and at worst 35% too low."}, "notes": ["The indices and the reflectance, at normal incidence, hold well below the gap and above the vibrations, and the polarisability is by Clausius and Mossotti's relation. A single permittivity is a mean over directions, and the single index and the reflectance follow from the mean electronic permittivity. The principal indices are listed lowest first, and the birefringence is their spread.", "Tensors have x along a and y in the plane of a and b, and a Born tensor is that of the atom at its site's listed position, with a row for each direction of the field. An element's sites are numbered in the structure's order.", "The structure's stability wasn't tested in HSE06.", "The values leave out spin–orbit coupling.", "The remaining notes are on the crystal's structure and ground state.", "The gap in r²SCAN is typically 20 to 30% too narrow, by our tests."], "values": {"electronic_permittivity": 3.07, "refractive_index": 1.75, "principal_refractive_indices": [1.662, 1.77, 1.821], "birefringence": 0.159, "reflectance_below_the_gap": 0.075, "electronic_polarisability_Å3_per_formula_unit": 7.2, "electronic_permittivity_tensor": [[2.76, 0, 0], [0, 3.32, 0], [0, 0, 3.13]], "born_charges_e": [{"site": "Na", "mean": 1.16, "tensor": [[1.14, -0.01, -0.09], [-0.07, 1.11, 0.17], [0.07, -0.17, 1.24]]}, {"site": "I", "mean": 3.19, "tensor": [[2.48, 0, -0.06], [0, 3.88, 0], [-0.3, 0, 3.21]]}, {"site": "O1", "mean": -1.44, "tensor": [[-1.19, 0, -0.15], [0, -1.04, 0], [-0.61, 0, -2.11]]}, {"site": "O2", "mean": -1.46, "tensor": [[-1.22, -0.02, 0.15], [0.51, -1.98, -0.18], [0.47, -0.34, -1.17]]}]}, "measured": ["Measured: refractive index 1.74 (orthorhombic, at 589 nm, greatest principal value).", "Measured: refractive index 1.58 (orthorhombic, at 589 nm, least principal value).", "Measured: refractive index 1.63 (orthorhombic, at 589 nm, middle principal value)."], "structure": {"cell": {"a": 6.4, "b": 8.066, "c": 5.726}, "sites": [["Na", "4a", 0, 0, 0], ["I", "4c", 0.0108, 0.25, 0.4887], ["O", "4c", 0.0938, 0.25, 0.7904], ["O", "8d", 0.1654, 0.0823, 0.3643]], "relaxed_in": "r²SCAN", "starting_structure": "a measured one from the Crystallography Open Database"}, "ground_state": {"method": "r²SCAN", "program": "dft", "energy_above_hull_meV_per_atom": 0, "magnetic_order": "none"}, "run_times": {"this_property": ["HSE06 single point (20 atoms, 8 k-points): 11 s on 16 vCPUs (AMD EPYC).", "HSE06 DFPT permittivity and Born charges with their ground state (20 atoms, 8 k-points, further k-points of its own for the field's response): 47 s on 16 vCPUs (AMD EPYC).", "Together these used 15 vCPU-minutes."]}}